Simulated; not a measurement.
{"film": "amorphous TiO₂", "guest": "Al", "method": "Plane-wave PAW DFT in our DFT code, at Γ, in fixed periodic cells with one added atom of the guest. Many starts were proposed by a learned potential, and r²SCAN found every structure here, with a cutoff of 330 eV, coarse grids and a held total spin. Energies are single points at those structures, with a free spin and the program's search for lower electronic states, in r²SCAN, r²SCAN+rVV10 and PBEsol at 570 eV, and in HSE06 and DD-PBE0 at 510 eV. (The cutoffs are smooth, and the program's warnings quote their upper ends, 10% higher.) Another method may prefer another site, spin or path than r²SCAN's. DD-PBE0 is PBE0 with 1/ε∞ of exact exchange, here 0.18. A full shell with a wide gap was tested for a magnetic state only in r²SCAN. There is no spin–orbit coupling, and no thermal or zero-point term. A cell's highest filled and lowest empty Kohn–Sham levels are given where they lie at the guest, shifted for its images, which can put them outside the gap.", "cells": "The film is modelled by 6 periodic cells, with no surface, which were chosen from 8 for a low energy and a wide gap. First the learned potential PET-MAD-S 1.6 quenched them from the melt at a median rate of about 50 K/ps, with springs to keep hot anions from pairing. r²SCAN, in an earlier build of our DFT code, then aged each by keeping whichever of over 100 local disturbances lowered it, and r²SCAN+rVV10 relaxed it to zero stress. This record uses 3 of them.", "check_against_measurements": "We found no measured energy of solution or charge level to check these against. Ten ions' bonds in silica, two silicate glasses and As₂Se₃ were a mean of 3.7% from those in X-ray absorption, and mostly too long, which missed our mark of 3%. The measured ions have compensating charges nearby, which these lack, and six are in a glass of another composition.", "known_errors": "Cells scatter by a median 0.14 eV, and in 10 trials another seed's first search moved the stablest energy by a mean of 0.15 eV (each about 6% of a typical one), and at worst by 0.65 eV. In cells four times as large, 9 energies at charge +1 moved by a mean of 0.02 eV (about 1%), 16 at +2 by 0.10 eV (2%), and 10 at higher charges by 0.25 eV (5%), and at worst by 0.53 eV. About a tenth of charged sites have a potential that is centred away from the guest, and can be further off. VASP's r²SCAN, at the same structures, differed from 21 energies of solution by a mean of 0.04 eV (1.5%). A search twice as hard found a site over 0.1 eV lower for 16 of 81 charges, and ended that much higher for 3. Real films have rarer and deeper sites, and other defects, than a few small cells do, and their density may differ.", "film_alone": {"atoms_in_a_cell": {"O": 72, "Ti": 36}, "density_g_per_cm3": 3.83, "r²SCAN_permittivity_at_Γ_as_a_median_of_three_cells": {"static": 33.0, "optical": 5.44}, "gap_at_Γ_eV": {"r²SCAN": 3.01, "r²SCAN+rVV10": 3.01, "PBEsol": 2.63, "HSE06": 4.2, "DD-PBE0": 4.3}}, "definitions": "An energy of solution is that of moving one atom from its own crystal (fcc Al, relaxed in each semilocal method on a dense mesh), or from the vacuum, to the lowest site found in a cell. Any electrons go to or from the middle of that method's gap. A real contact sets another Fermi level, and each eV higher adds the charge × 1 eV, so a negative energy needn't mean that the metal dissolves. A charge is the whole cell's, and needn't be the guest's oxidation state. Its images are corrected by Kumagai and Oba's scheme. Charges from 0 to +3 were tried. A learned potential relaxed over 100 starts in a cell, in its voids and its bonds, and at each charge r²SCAN relaxed the lowest few and some others. In cell 1 r²SCAN also started from low sites found there for Ni, Co and In. In cell 2 r²SCAN also started from low sites found there for Ni and Au. In cell 3 r²SCAN also started from low sites found there for Mn, Ni and Au. The guest replaces no atom, so a slow reaction with the film could end lower. A charge has values only if r²SCAN leaves no loose electron, hole or spin in the film in at least half of the cells, though the film's own bonds may take up or give a pair of electrons. A level under 0 or over the gap lies in a band. Two of the film's atoms count as bonded up to 0.33 Å over their covalent radii's sum, unless both are Si, Ge, B or P and they share two or more N, O or C neighbours. A bond is listed as broken or made only if their distance also changes by over 0.5 Å, and a metal's contacts with metals, Si or Ge aren't listed.", "stablest_charge_at_mid-gap": {"r²SCAN": "+3", "r²SCAN+rVV10": "+3", "PBEsol": "+3", "HSE06": "+3", "DD-PBE0": "+3"}, "its_mean_energy_of_solution_eV": {"from_its_crystal": {"r²SCAN": -6.96, "r²SCAN+rVV10": -7.05, "PBEsol": -6.37}, "from_the_free_atom": {"r²SCAN": -10.55, "r²SCAN+rVV10": -10.79, "PBEsol": -10.18, "HSE06": -10.67, "DD-PBE0": -10.36}}, "references'_moments_μB": {"the_free_atom": 1.0}, "methods_agree_on": {"the_sign_from_its_crystal": true, "the_sign_from_the_free_atom": true}, "by_charge": {"+3": {"mean_from_its_crystal_eV": {"r²SCAN": -6.96, "r²SCAN+rVV10": -7.05, "PBEsol": -6.37}, "mean_from_the_free_atom_eV": {"r²SCAN": -10.55, "r²SCAN+rVV10": -10.79, "PBEsol": -10.18, "HSE06": -10.67, "DD-PBE0": -10.36}, "r²SCAN_lowest_sites": {"cell 1": {"from_its_crystal_eV": -6.78, "charge_correction_in_that_eV": 0.31, "film's_bonds_changed": {"broken": {"Ti–O": 6}, "made": {"Ti–O": 5}}, "neighbours_Å": "O 1.77, O 1.82, O 1.85, O 1.89, O 1.91", "guest's_Bader_charge_e": 2.59, "cell's_moment_μB": 0, "atoms_within_3.6_Å_of_the_guest_xyz": "O -1.14 1.22 -0.60; O 0.48 -0.96 -1.47; O -0.87 -0.47 1.56; O 1.24 1.42 -0.14; O 1.45 -0.95 0.81; Ti 2.73 0.23 -0.58; Ti -0.03 2.87 -0.57; Ti 1.57 -2.55 -0.37; Ti 0.94 -0.70 2.78; O -0.15 -3.16 0.22; O 0.94 1.18 2.79; Ti -2.42 0.01 2.45; Ti -2.18 1.66 -2.13; O -0.84 1.01 -3.26; O -0.39 3.31 1.22; O -2.47 -2.54 0.25; O 3.04 -1.54 -1.05; O 2.33 1.09 -2.48"}, "cell 2": {"from_its_crystal_eV": -7.02, "charge_correction_in_that_eV": 0.34, "film's_bonds_changed": {"broken": {"Ti–O": 4}, "made": {"Ti–O": 3}}, "neighbours_Å": "O 1.80, O 1.82, O 1.87, O 1.90, O 1.91", "guest's_Bader_charge_e": 2.59, "cell's_moment_μB": 0, "atoms_within_3.6_Å_of_the_guest_xyz": "O 0.75 -1.21 1.10; O 1.55 0.89 -0.38; O -1.74 -0.30 0.60; O -0.46 -0.14 -1.83; O -0.31 1.60 1.00; Ti -2.24 1.75 0.31; O -1.26 2.36 -1.19; Ti 1.59 2.41 0.80; O 2.10 -1.17 -2.05; Ti 2.50 -0.83 1.92; Ti -1.79 1.05 -2.53; Ti -2.55 -1.91 0.78; Ti 3.07 0.10 -1.26; O 2.42 1.12 2.02; Ti 0.64 -1.23 -3.15; O -3.20 0.91 -1.08; Ti 0.31 -3.03 1.83; O -2.06 -2.82 -0.72; Ti -0.68 1.90 2.94"}, "cell 3": {"from_its_crystal_eV": -7.07, "charge_correction_in_that_eV": 0.4, "film's_bonds_changed": {"broken": {"Ti–O": 7}, "made": {"Ti–O": 5}}, "neighbours_Å": "O 1.80, O 1.83, O 1.84, O 1.87, O 1.93", "guest's_Bader_charge_e": 2.6, "cell's_moment_μB": 0, "atoms_within_3.6_Å_of_the_guest_xyz": "O 0.60 1.23 -1.17; O 1.31 0.13 1.27; O -1.32 0.09 1.28; O 0.35 -1.66 -0.79; O -1.58 -0.05 -1.10; Ti -3.07 -0.06 0.26; Ti -1.52 -2.22 -1.66; Ti 1.96 1.23 -2.27; O -2.61 -2.05 -0.08; Ti 1.39 -2.26 -2.19; Ti 1.47 -0.92 2.99; Ti 2.91 1.19 1.44; O 1.37 -0.67 -3.17; Ti -2.01 0.71 -2.80; O 3.27 0.38 -1.37; O -0.42 -1.44 3.25"}}}}, "charges_with_no_value": {"0": "In r²SCAN an electron lies in the film, away from the guest, in most or all of the cells.", "+1": "In r²SCAN an electron lies in the film, away from the guest, in most or all of the cells.", "+2": "In r²SCAN an electron lies in the film, away from the guest, in most or all of the cells."}, "run_times": ["the guest's starting places, by geometry alone, 3 runs: 5 to 6 s each on 4 vCPUs (AMD EPYC).", "relaxations with a learned potential, and not DFT, 24 runs (109 atoms): 5 to 19 s each on one shared H100.", "relaxations at each charge, in r²SCAN at the searches' cutoff, in our DFT code, 3 runs (109 atoms): 441 to 880 s each on 8 vCPUs (AMD EPYC).", "relaxations at each charge, in r²SCAN at the searches' cutoff, in our DFT code, 4 runs (109 atoms): 3 to 161 s each on 4 vCPUs (AMD EPYC, AMD EPYC 9755).", "relaxations of the film with the guest taken out, in r²SCAN at the searches' cutoff, in our DFT code, 5 runs (108 atoms): 63 to 180 s each on 4 vCPUs (AMD EPYC, AMD EPYC 9755).", "single points in r²SCAN, with the search for lower states, in our DFT code, 5 runs (108 atoms): 78 to 203 s each on 8 vCPUs (AMD EPYC, AMD EPYC 9755).", "single points in r²SCAN, then r²SCAN+rVV10, then PBEsol, with the search for lower states, in our DFT code, 6 runs (108 to 109 atoms): 77 to 195 s each on 8 vCPUs (AMD EPYC, AMD EPYC 9755).", "single points in HSE06, then DD-PBE0, with the search for lower states, in our DFT code, 4 runs (108 to 109 atoms): 14 to 25 s each on one H200.", "single points in HSE06, then DD-PBE0, with the search for lower states, in our DFT code, 2 runs (109 atoms): 15 to 21 s each on one H100.", "the free atom in r²SCAN, in our DFT code (1 atoms): 227 s on 8 vCPUs (AMD EPYC).", "the free atom in r²SCAN+rVV10, in our DFT code (1 atoms): 298 s on 8 vCPUs (AMD EPYC).", "the free atom in PBEsol, in our DFT code (1 atoms): 52 s on 8 vCPUs (AMD EPYC).", "the free atom in HSE06, in our DFT code (1 atoms): 107 s on 8 vCPUs (AMD EPYC).", "the free atom in DD-PBE0, in our DFT code (1 atoms): 135 s on 8 vCPUs (AMD EPYC).", "the guest's own crystal, relaxed in r²SCAN, in our DFT code (1 atoms): 9 s on 8 vCPUs (AMD EPYC).", "the guest's own crystal, relaxed in r²SCAN+rVV10, in our DFT code (1 atoms): 8 s on 8 vCPUs (AMD EPYC).", "the guest's own crystal, relaxed in PBEsol, in our DFT code (1 atoms): 6 s on 8 vCPUs (AMD EPYC)."]}